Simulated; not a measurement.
{"formula": "C12H44N4O16P4", "space_group": "P-1", "property": "refractive index and optical absorption", "method": {"name": "r²SCAN+rVV10 by independent particles, moved to HSE06's gap, without excitons, local fields, phonons or spin–orbit coupling", "program": "dft", "known_error": "In our tests on three crystals of molecules or rare-gas atoms the refractive index was 6 to 9% too high, partly because their relaxed cells are denser than the measured ones."}, "notes": ["The onsets rest on HSE06's gap, which is too narrow in such crystals, and leave out excitons, which lower a real edge and so take back much of that error, or reverse it. In our two tests, that gap lay 0.3 and 0.4 eV above the measured edge of absorption.", "The remaining notes are on the crystal's structure and ground state.", "In a crystal of molecules, the gap in r²SCAN+rVV10 was typically 35 to 45% narrower than by G₀W₀ in our tests."], "structure": {"cell": {"a": 8.272, "b": 8.843, "c": 10.842, "alpha": 66.09, "beta": 75.1, "gamma": 62.8}, "sites": [["C", "2i", 0.0256, 0.4475, 0.4525], ["C", "2i", 0.0865, 0.1581, 0.6455], ["C", "2i", 0.209, 0.1593, 0.4157], ["C", "2i", 0.2976, 0.9125, 0.944], ["C", "2i", 0.3729, 0.2554, 0.0528], ["C", "2i", 0.4208, 0.5843, 0.0097], ["H", "2i", 0.0704, 0.2185, 0.7201], ["H", "2i", 0.0431, 0.837, 0.3652], ["H", "2i", 0.0607, 0.7529, 0.8239], ["H", "2i", 0.0279, 0.3141, 0.9516], ["H", "2i", 0.0939, 0.5569, 0.569], ["H", "2i", 0.0894, 0.4504, 0.8254], ["H", "2i", 0.0932, 0.505, 0.3565], ["H", "2i", 0.0929, 0.1345, 0.4125], ["H", "2i", 0.1163, 0.0708, 0.1793], ["H", "2i", 0.1867, 0.0194, 0.6745], ["H", "2i", 0.1731, 0.9128, 0.9273], ["H", "2i", 0.2718, 0.2629, 0.5308], ["H", "2i", 0.293, 0.9052, 0.0474], ["H", "2i", 0.2547, 0.363, 0.0813], ["H", "2i", 0.32, 0.0312, 0.8717], ["H", "2i", 0.2452, 0.2413, 0.3163], ["H", "2i", 0.2951, 0.6032, 0.9797], ["H", "2i", 0.3249, 0.033, 0.4518], ["H", "2i", 0.3669, 0.1254, 0.1144], ["H", "2i", 0.3775, 0.2784, 0.9455], ["H", "2i", 0.3974, 0.58, 0.1147], ["H", "2i", 0.4619, 0.7571, 0.8225], ["P", "2i", 0.3781, 0.632, 0.6568], ["P", "2i", 0.4308, 0.7345, 0.3609], ["O", "2i", -0.0011, 0.3981, 0.8601], ["O", "2i", 0.0189, 0.1677, 0.1234], ["O", "2i", 0.2247, 0.5963, 0.7531], ["O", "2i", 0.3121, 0.7157, 0.5071], ["O", "2i", 0.3093, 0.8907, 0.2597], ["O", "2i", 0.3876, 0.2784, 0.629], ["O", "2i", 0.4529, 0.7471, 0.6732], ["O", "2i", 0.4499, 0.5548, 0.3412], ["N", "2i", 0.1567, 0.2582, 0.512], ["N", "2i", 0.4553, 0.7493, 0.9231]], "relaxed_in": "r²SCAN+rVV10", "starting_structure": "a measured one from the Crystallography Open Database"}, "values": {"refractive_index_at_long_wavelengths": 1.55, "electronic_permittivity": 2.39, "refractive_index_at_589_nm": 1.55, "birefringence_at_long_wavelengths": 0.01, "birefringence_at_589_nm": 0.01, "abbe_number": 83, "onset_of_direct_absorption_at_1_per_μm_eV": 8.08, "onset_above_band_gap_eV": 0.33, "onset_of_direct_absorption_at_10_per_μm_eV": 8.89, "direct_absorption_at_589_nm_per_μm": 0, "efficiency_of_an_ideal_solar_cell_0.5_μm_thick_by_direct_absorption_percent": 0.0}, "ground_state": {"method": "r²SCAN+rVV10", "program": "dft", "energy_above_hull_meV_per_atom": 100, "magnetic_order": "none"}, "notes_on_the_results": {"notes": ["Every transition is moved up by 1.27 eV, which makes the least direct gap 7.75 eV, as in HSE06. That is also its band gap.", "The transition across r²SCAN+rVV10's least direct gap, at Γ, is weak: its Kane energy 2|p|²/m is 0.19 eV, as a mean over polarisations. That is summed over the 2 transitions within about 0.03 eV of the lowest. The first transition at that point whose mean Kane energy is 1 eV or more lies 1.09 eV higher.", "Direct absorption that is under 1 per μm, but can still matter in a thick piece, begins at the least direct gap of 7.75 eV.", "Some polarisation reaches 1 per μm at 7.83 eV, and at 8.15 eV all of them do, a spread of 0.32 eV. The first polarisation lies at 46° from b and the last at 41° from c, 89° apart. In between, the strongest absorption falls back to 1.5 per μm, at 8.09 eV.", "Up to 15 eV, the mean ε₂, smoothed by 0.1 eV, has a peak of 3.7 at 14.6 eV.", "The remaining notes are on the crystal's structure and ground state.", "Its volume ends 7% smaller than in the measured structure from which it began. The calculation leaves out thermal and zero-point expansion."]}, "run_times": {"this_property": ["HSE06 single point with band energies (80 atoms, 12 k-points, bands at 6 k-points): 35 s on 32 vCPUs (Intel Xeon).", "r²SCAN+rVV10 single point with independent-particle optics (80 atoms, 32 k-points, 295 bands, k·p interpolation between the k-points): 2.1 min on 16 vCPUs (Intel Xeon).", "r²SCAN+rVV10 single point with independent-particle optics (80 atoms, 32 k-points, 1 k-point for the optics, 128 empty bands): 73 s on 16 vCPUs (Intel Xeon).", "Together these used 71 vCPU-minutes."]}}